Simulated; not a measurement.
{"material": "amorphous SiO₂/largely crystalline HfO₂ with an oxide layer of 75% Lu and 25% Sn", "family": "dipole layers between amorphous silica and largely crystalline hafnia", "design": {"dopant": "Sn", "codopant": "Lu", "share": 75}, "added_cations_1e14_per_cm2": {"Lu": 5.44, "Sn": 1.81}, "method": "Learned potentials made this structure. NEP89 quenched the two films, and PET-MAD relaxed them, and then, with every mass set to 25 u, melted the middle of the stack at 5000 K, held it at 3200 K for 4.5 ps, cooled it to 1400 K in 9 ps and then to 100 K, and relaxed it. r²SCAN at 500 eV (PAW, Γ point, dipole correction) then relaxed it for up to 12 steps, towards 0.12 eV/Å. Atoms tagged 0 stayed where the potentials put them, and those tagged 2 moved as one body. The undoped stacks' and crystalline oxides' values were calculated beforehand in the DFT code, with the same PAW files. A threshold shift is the vacuum step of a blank, which is the same stack with a layer of HfO₂, less this stack's.", "check_against_measurements": "This method missed its check: for six elements, differences between mean shifts were 0.32 V off, where 0.25 was allowed and predicting no change gives 0.44. That supports a large change's direction, and not its size. The other quantities are unchecked. No measured shift was compared for Lu. No measured shift was compared for Sn.", "limits": "There is no silicon channel, gate metal or fixed charge, and the layer was put at the interface by hand. The potentials have no explicit long-range electrostatics. PET-MAD's energies favour large dipoles more than r²SCAN's do, so it probably exaggerates differences between layers. The slab's free faces can set its gap. The melt's height is fixed by an assumed volume for each oxide, which the added thickness mostly repeats.", "note": "This is one small glass. Its step scatters from glass to glass by 0.6 to 1.2 V, depending on the layer, so only the mean of many is a prediction. A state's shares are as the DFT code divides it among the atoms, and another division would give other shares.", "zero_of_the_shifts": "The blank only adds HfO₂ to HfO₂, which should shift nothing, yet its vacuum step lies 0.26 ± 0.05 V from that of the stack with no layer, for an unknown cause. So the zero of these shifts is unsure by about that much, and those from the blank were mostly more negative than the measured ones.", "threshold_shift_of_all_cells_V": {"mean": -0.332, "standard_error": 0.072, "cells": 120, "mean_from_the_stack_with_no_layer": -0.061}, "r2SCAN": {"vacuum_step_hafnia_less_silica_eV": -2.374, "slab_gap_eV": 3.192, "highest_filled_state_shares": {"Si": 0.01, "O": 0.91, "Hf": 0.01, "Lu": 0.07, "Sn": 0.01}, "lowest_empty_state_shares": {"Si": 0.02, "O": 0.53, "Hf": 0.05, "Lu": 0.03, "Sn": 0.37}, "threshold_shift_V": 0.352, "largest_force_left_eV_per_angstrom": 0.074, "dopants": {"Lu": {"effective_coordination_number": 4.97, "oxygen_bond_angstrom": 2.201, "share_of_its_oxygens_on_Si": 0.77, "share_of_its_oxygens_on_Hf": 0.35}, "Sn": {"effective_coordination_number": 4.81, "oxygen_bond_angstrom": 2.018, "share_of_its_oxygens_on_Si": 0.7, "share_of_its_oxygens_on_Hf": 0.2}}, "Si_O_Si_bridges": 37, "oxygens_on_one_Si": 22, "O_O_bonds": 0}, "structure_from_the_learned_potentials": {"cell_angstrom": [10.5, 10.5, 29.0], "elements": "Si O Si O Si O Si Si O O O Si O Si O O O Si O O O O Si O Si O O O O Si O O O O O O Si Si Si Si Si O O O O O Si O O O O O O O O O Si O O O Si Si O O O Si O Si O O Si Si O O Hf Hf O O Hf O Hf O O O O Hf Hf O Hf O Hf O O Hf O O O O O Hf O Hf O O O O Hf O O O O Hf O O Hf O O Hf Hf O O Hf O Hf Hf O Hf O O O Hf O O O Hf O O O O O O Hf Hf O Lu O Sn O O O Lu Lu O O Sn O O Lu O O Lu O O Lu O", "tags": "010100001111110111111101100110010010111010000111100000100001010011010010121221122121122112221112211121211111221211112211122212121221221222121222111111111111111111111", "positions_angstrom": [[3.743, 9.258, 7.23], [6.568, 4.58, 9.608], [0.996, 9.025, 6.389], [10.153, 0.198, 13.067], [5.669, 6.847, 7.396], [3.729, 0.395, 7.444], [1.188, 6.043, 6.069], [9.689, 3.949, 5.838], [7.401, 0.897, 12.893], [4.825, 1.384, 13.367], [1.906, 8.024, 12.669], [8.744, 1.357, 9.292], [1.288, 7.5, 10.156], [1.041, 7.005, 11.69], [6.398, 7.084, 8.821], [0.254, 3.945, 16.121], [1.576, 5.545, 12.021], [2.248, 7.5, 14.177], [0.161, 4.629, 9.912], [9.291, 0.375, 10.448], [5.959, 2.318, 11.004], [0.579, 2.615, 11.191], [3.985, 4.706, 6.191], [8.728, 9.748, 14.758], [3.196, 1.671, 13.637], [5.349, 4.508, 5.265], [6.988, 3.467, 7.098], [8.738, 2.846, 9.952], [6.668, 5.131, 15.452], [10.188, 5.199, 8.503], [9.614, 4.097, 7.465], [8.089, 8.998, 12.259], [8.946, 6.193, 8.788], [3.477, 3.138, 6.429], [3.394, 6.432, 14.467], [4.702, 2.614, 8.511], [6.2, 1.981, 12.584], [8.371, 7.408, 12.236], [5.358, 3.413, 9.864], [4.295, 1.884, 7.126], [9.816, 3.604, 10.877], [2.595, 9.152, 6.081], [4.532, 5.652, 7.441], [8.241, 4.316, 5.132], [0.747, 9.041, 7.999], [2.386, 1.362, 12.273], [0.09, 6.763, 15.987], [4.057, 9.822, 17.982], [2.329, 8.822, 15.11], [8.18, 1.117, 6.094], [0.695, 7.567, 5.722], [9.844, 1.242, 8.104], [0.072, 10.287, 5.9], [0.232, 5.026, 5.252], [1.742, 10.09, 10.218], [2.716, 5.594, 5.665], [6.854, 4.629, 5.947], [5.634, 1.477, 6.314], [7.288, 1.22, 8.505], [4.077, 4.066, 10.556], [9.772, 1.103, 6.452], [8.5, 10.23, 13.239], [5.046, 8.304, 6.893], [3.22, 8.6, 8.623], [7.609, 6.605, 11.05], [7.41, 6.027, 9.547], [6.85, 6.189, 6.457], [1.729, 8.786, 9.276], [0.929, 5.877, 7.68], [10.278, 2.436, 5.654], [9.661, 2.767, 16.315], [7.044, 1.832, 7.009], [6.913, 8.174, 19.948], [3.06, 3.008, 21.855], [5.445, 1.241, 18.402], [1.812, 6.499, 23.441], [5.915, 4.754, 23.865], [9.679, 6.553, 18.421], [2.852, 9.975, 19.683], [0.665, 4.75, 23.868], [1.812, 3.002, 23.441], [4.23, 1.011, 20.139], [8.31, 3.001, 21.855], [6.581, 10.012, 18.281], [9.278, 3.01, 17.974], [9.723, 8.25, 22.337], [7.062, 3.002, 23.442], [5.248, 1.201, 16.369], [2.683, 3.011, 19.81], [0.667, 8.25, 23.862], [4.474, 8.254, 22.337], [5.589, 10.003, 22.052], [1.297, 2.928, 18.327], [5.218, 4.629, 18.33], [6.965, 6.735, 17.847], [0.667, 1.252, 23.864], [8.309, 6.505, 21.855], [9.439, 1.378, 20.178], [10.464, 8.322, 16.453], [5.566, 8.237, 18.378], [3.108, 4.755, 23.813], [8.1, 6.505, 19.692], [0.338, 6.498, 22.052], [6.572, 3.026, 17.921], [4.114, 2.898, 18.508], [9.097, 6.154, 15.798], [7.947, 10.036, 19.793], [4.229, 8.31, 20.163], [0.34, 3.002, 22.051], [3.058, 10.001, 21.854], [1.7, 8.088, 19.674], [9.724, 4.75, 22.338], [1.7, 4.982, 19.622], [4.175, 4.762, 20.194], [0.23, 1.192, 18.6], [9.413, 8.314, 20.228], [8.359, 1.255, 23.813], [1.81, 10.0, 23.438], [0.069, 8.447, 18.522], [1.694, 1.183, 20.065], [7.775, 6.78, 13.637], [9.724, 1.252, 22.337], [5.916, 1.252, 23.867], [7.06, 6.503, 23.44], [7.988, 3.082, 19.663], [3.109, 8.252, 23.812], [3.002, 6.542, 19.8], [3.108, 1.254, 23.806], [4.384, 4.313, 16.469], [8.356, 4.753, 23.81], [4.474, 4.753, 22.338], [6.881, 4.827, 19.712], [8.359, 8.253, 23.813], [8.308, 10.004, 21.856], [0.212, 4.704, 18.276], [5.588, 3.002, 22.053], [3.059, 6.502, 21.855], [5.917, 8.255, 23.864], [9.452, 4.633, 20.088], [0.336, 10.001, 22.052], [4.271, 6.522, 18.245], [4.476, 1.252, 22.336], [7.062, 10.002, 23.442], [5.588, 6.504, 22.05], [0.39, 10.119, 15.179], [1.212, 6.062, 17.019], [0.614, 0.634, 11.369], [10.39, 1.31, 16.422], [0.86, 6.635, 14.573], [8.373, 2.896, 15.398], [2.62, 4.771, 15.438], [2.436, 3.745, 11.704], [1.382, 10.076, 18.148], [9.964, 7.197, 12.049], [7.168, 6.983, 15.736], [5.728, 8.342, 16.133], [6.921, 1.375, 19.907], [6.034, 3.086, 15.624], [9.219, 4.209, 12.201], [9.344, 10.065, 18.359], [8.233, 4.6, 13.972], [2.998, 3.311, 13.825], [2.665, 0.833, 14.9], [4.141, 9.955, 15.822], [6.529, 3.305, 13.461]]}, "structure_after_r2SCAN": {"cell_angstrom": [10.5, 10.5, 29.0], "elements": "Si O Si O Si O Si Si O O O Si O Si O O O Si O O O O Si O Si O O O O Si O O O O O O Si Si Si Si Si O O O O O Si O O O O O O O O O Si O O O Si Si O O O Si O Si O O Si Si O O Hf Hf O O Hf O Hf O O O O Hf Hf O Hf O Hf O O Hf O O O O O Hf O Hf O O O O Hf O O O O Hf O O Hf O O Hf Hf O O Hf O Hf Hf O Hf O O O Hf O O O Hf O O O O O O Hf Hf O Lu O Sn O O O Lu Lu O O Sn O O Lu O O Lu O O Lu O", "tags": "010100001111110111111101100110010010111010000111100000100001010011010010121221122121122112221112211121211111221211112211122212121221221222121222111111111111111111111", "positions_angstrom": [[3.743, 9.258, 7.23], [6.593, 4.576, 9.574], [0.996, 9.025, 6.389], [10.182, 0.16, 13.0], [5.669, 6.847, 7.396], [3.729, 0.395, 7.444], [1.188, 6.043, 6.069], [9.689, 3.949, 5.838], [7.445, 0.914, 12.824], [4.861, 1.383, 13.282], [1.908, 8.035, 12.624], [8.738, 1.348, 9.282], [1.251, 7.486, 10.132], [1.03, 7.003, 11.668], [6.398, 7.084, 8.821], [0.278, 3.92, 15.988], [1.578, 5.548, 11.998], [2.323, 7.459, 14.094], [0.187, 4.608, 9.895], [9.297, 0.363, 10.431], [5.995, 2.294, 10.927], [0.56, 2.592, 11.168], [3.985, 4.706, 6.191], [8.746, 9.748, 14.695], [3.222, 1.637, 13.514], [5.349, 4.508, 5.265], [6.988, 3.467, 7.098], [8.733, 2.839, 9.937], [6.7, 5.084, 15.471], [10.188, 5.199, 8.503], [9.614, 4.097, 7.465], [8.072, 9.002, 12.208], [8.946, 6.193, 8.788], [3.477, 3.138, 6.429], [3.488, 6.399, 14.322], [4.702, 2.614, 8.511], [6.233, 1.978, 12.498], [8.361, 7.415, 12.202], [5.388, 3.42, 9.832], [4.295, 1.884, 7.126], [9.817, 3.594, 10.845], [2.595, 9.152, 6.081], [4.532, 5.652, 7.441], [8.241, 4.316, 5.132], [0.747, 9.041, 7.999], [2.427, 1.344, 12.144], [0.135, 6.697, 15.882], [4.086, 9.78, 17.852], [2.384, 8.75, 15.066], [8.18, 1.117, 6.094], [0.695, 7.567, 5.722], [9.844, 1.242, 8.104], [0.072, 10.287, 5.9], [0.232, 5.026, 5.252], [1.763, 10.067, 10.2], [2.716, 5.594, 5.665], [6.854, 4.629, 5.947], [5.634, 1.477, 6.314], [7.288, 1.22, 8.505], [4.136, 4.094, 10.554], [9.772, 1.103, 6.452], [8.521, 10.227, 13.178], [5.046, 8.304, 6.893], [3.22, 8.6, 8.623], [7.621, 6.592, 11.031], [7.415, 6.024, 9.528], [6.85, 6.189, 6.457], [1.728, 8.766, 9.262], [0.929, 5.877, 7.68], [10.278, 2.436, 5.654], [9.696, 2.734, 16.186], [7.044, 1.832, 7.009], [6.924, 8.139, 19.846], [3.063, 2.95, 21.705], [5.467, 1.188, 18.275], [1.814, 6.441, 23.291], [5.918, 4.696, 23.715], [9.709, 6.5, 18.293], [2.87, 9.916, 19.532], [0.668, 4.692, 23.718], [1.815, 2.944, 23.291], [4.246, 0.952, 20.006], [8.312, 2.943, 21.706], [6.618, 9.974, 18.151], [9.296, 2.963, 17.833], [9.726, 8.192, 22.187], [7.064, 2.944, 23.292], [5.269, 1.147, 16.252], [2.695, 2.955, 19.664], [0.67, 8.192, 23.712], [4.477, 8.196, 22.187], [5.592, 9.945, 21.902], [1.31, 2.877, 18.203], [5.222, 4.552, 18.162], [7.081, 6.824, 17.71], [0.67, 1.194, 23.714], [8.312, 6.447, 21.705], [9.451, 1.318, 20.032], [10.5, 8.261, 16.317], [5.599, 8.21, 18.252], [3.111, 4.697, 23.663], [8.121, 6.48, 19.541], [0.34, 6.44, 21.902], [6.589, 2.958, 17.787], [4.125, 2.828, 18.37], [9.144, 6.116, 15.65], [7.979, 9.996, 19.643], [4.246, 8.253, 20.023], [0.342, 2.944, 21.901], [3.061, 9.943, 21.704], [1.737, 8.025, 19.511], [9.727, 4.692, 22.188], [1.732, 4.924, 19.501], [4.201, 4.701, 20.046], [0.254, 1.136, 18.46], [9.438, 8.27, 20.083], [8.362, 1.197, 23.663], [1.813, 9.942, 23.288], [0.101, 8.392, 18.376], [1.71, 1.121, 19.924], [7.728, 6.784, 13.588], [9.727, 1.194, 22.188], [5.919, 1.194, 23.717], [7.063, 6.445, 23.29], [7.994, 3.039, 19.504], [3.112, 8.194, 23.662], [3.04, 6.481, 19.643], [3.111, 1.196, 23.656], [4.371, 4.228, 16.328], [8.358, 4.695, 23.66], [4.477, 4.695, 22.188], [6.906, 4.804, 19.514], [8.362, 8.195, 23.663], [8.311, 9.946, 21.706], [0.235, 4.655, 18.167], [5.591, 2.944, 21.903], [3.062, 6.444, 21.705], [5.92, 8.197, 23.714], [9.468, 4.573, 19.954], [0.338, 9.943, 21.902], [4.345, 6.463, 18.112], [4.479, 1.194, 22.186], [7.065, 9.944, 23.292], [5.591, 6.446, 21.9], [0.431, 10.072, 15.078], [1.248, 6.023, 16.947], [0.624, 0.621, 11.308], [10.432, 1.283, 16.29], [0.973, 6.544, 14.51], [8.398, 2.845, 15.277], [2.634, 4.748, 15.282], [2.435, 3.747, 11.596], [1.407, 10.024, 17.997], [9.963, 7.207, 12.075], [7.199, 6.959, 15.628], [5.743, 8.301, 16.026], [6.938, 1.334, 19.778], [6.042, 3.02, 15.49], [9.242, 4.228, 12.161], [9.373, 10.006, 18.208], [8.254, 4.592, 13.918], [3.004, 3.272, 13.719], [2.69, 0.767, 14.753], [4.195, 9.897, 15.68], [6.552, 3.314, 13.36]]}, "run_times": ["melt and quench of 2 cells with the learned potential PET-MAD, 64 runs (165 atoms): 3,863 to 7,156 s each on 4 vCPUs (AMD EPYC).", "r²SCAN relaxation, 128 runs (165 atoms): 141 to 1,082 s each on 16 vCPUs (AMD EPYC, Intel Xeon).", "HSE06 single point, 4 runs (165 atoms): 471 to 678 s each on 16 vCPUs (AMD EPYC)."]}